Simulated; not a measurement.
{"formula": "Mg3TeO6", "space_group": "R3", "property": "point defect", "of": {"defect": "Al on Mg's site", "site": ["Mg", "3a", 0, 0, 0]}, "method": {"name": "HSE06 supercell at one k-point, with the atoms held where r²SCAN left them after a search in PBEsol, and corrected for its size", "program": "VASP 6.6.1, with our DFT code for the band gap and the permittivities, and pydefect 0.10.1 for the correction"}, "notes": ["VASP then ran HSE06 on three of the defect's structures and on the perfect cell, with the atoms held. Those are the states that were stable in r²SCAN or might become so, and the hybrid hasn't tested any other charge. The valence-band top is the perfect cell's highest level, moved by r²SCAN's step from its k-point to the true top, and the gap of 5.0 eV is HSE06's by our DFT code. These values leave out spin–orbit coupling, which hardly changes the ground state's gap.", "Only the nearest neighbours are listed, so longer bonds may be left out.", "The remaining notes are on the crystal's structure and ground state.", "The gap in r²SCAN is typically 20 to 30% too narrow, by our tests."], "caution": "Some of these results are doubtful; see the notes after them.", "structure": {"cell": {"a": 5.146, "c": 13.839}, "sites": [["Mg", "3a", 0, 0, 0], ["Mg", "3a", 0, 0, 0.2104], ["Mg", "3a", 0, 0, 0.4938], ["Te", "3a", 0, 0, 0.6991], ["O", "9b", 0.0352, 0.6983, 0.7698], ["O", "9b", 0.0451, 0.372, 0.2761]], "relaxed_in": "r²SCAN", "starting_structure": "a calculated one from the Open Quantum Materials Database"}, "values": {"host_band_gap_eV": 5.04, "stable_charges": [1, -1], "further_charges_may_be_stable": true, "transition_levels": [{"charges": "+1/-1", "above_valence_band_eV": 4.38, "below_conduction_band_eV": 0.66}]}, "ground_state": {"method": "r²SCAN", "program": "our DFT code", "energy_above_hull_meV_per_atom": 10, "magnetic_order": "none"}, "notes_on_the_results": {"notes": ["Charges from +1 to −1 were calculated, in a supercell of 80 atoms whose images lie 10.3 Å apart. There, at one mean-value k-point, away from Γ, VASP relaxed 13 defect structures with PBEsol, and then, with r²SCAN, the best at each charge that the defect held. A relaxation stops, often at its first step in the second functional, once it is predicted to gain under 4 meV more in the first or 8 meV in the second, and that gain is counted. One that runs out of steps may have up to 50 meV left. The size correction (after Kumagai and Oba) uses a static permittivity of 8.3 to 10.4 by axis. Of three sites it is on the one that is lowest at a charge of +1, by 0.43 and 0.46 eV in PBEsol. Its other charges were started only there, and on another site its levels may differ.", "As the Fermi level rises through the gap, the defect's charge goes from +1 to −1. (+1/−1) lies 4.38 eV above the valence-band top and 0.66 eV below the conduction-band bottom. It takes more than one electron at once, but there the charge 0 lies 0.02 eV higher, so near that a negative U isn't shown.", "Counting from the valence-band top, the study from r²SCAN's energies, in the same gap, has (+1/0) at 3.62 eV. That study's energy at a charge of 0 isn't plain r²SCAN's, whose self-interaction tends to spread a carrier. The trapped electron's energy is taken from its orbital, as calculated in the same structure without that carrier. Not all of that study's levels are settled.", "At a charge of +1, it has 6 O at 1.90 to 2.01 Å, where Mg had 6 O at 2.02 to 2.16 Å. At a charge of −1, it has 6 O at 1.83 to 2.12 Å, where Mg had 6 O at 2.02 to 2.16 Å.", "With self-interaction taken out, the study in r²SCAN traps an electron 1.41 eV from the conduction-band bottom, at a charge of 0. Methods can differ by half an eV or more on such a carrier, even on one structure.", "No starting structure put a second electron into the first one's distortion, so a state with two may lie lower than any here, which would deepen its level or add one.", "HSE06 often makes so wide a gap too narrow, by a few tenths of an eV or, in the widest, by over 2 eV, so levels may lie further from one edge or both than is given, and one just inside the true gap may be missed.", "The remaining notes are on the crystal's structure and ground state.", "The crystal lies 10 meV per atom above another structure of this formula, one from the Materials Project in space group R-3."], "on_the_method": {"known_error": "Twenty donors' levels were 0.13 eV from measured ones on average, but the eight deeper than 0.1 eV were 0.3 off and the worst 1.2."}}, "run_times": {"this_property": ["Our DFT code, r²SCAN single point (10 atoms, 98 k-points): 8 s on 4 vCPUs (Intel Xeon).", "Our DFT code, HSE06 single point with band energies (10 atoms, 4×4×4 k-mesh, bands at 2 k-points): 26 s on 16 vCPUs (Intel Xeon).", "Our DFT code, r²SCAN single point with band energies (10 atoms, 6×6×6 k-mesh, bands at 4 k-points): 10 s on 4 vCPUs (Intel Xeon).", "Our DFT code, r²SCAN DFPT Γ-point phonons, permittivity and Born charges with their ground state (10 atoms, 98 k-points, further k-points of its own for the field's response): 26 s on 16 vCPUs (Intel Xeon).", "pydefect, finite-size charge corrections, 18 runs: 2 to 3 s each on 4 vCPUs, summing to 42 s.", "Its runs, timed or not, include those on the perfect crystal, and the semilocal search for the defect's structures."]}}